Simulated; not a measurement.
{"formula": "DyNpPo4", "space_group": "Imm2", "property": "band gap", "method": {"name": "HSE06, without phonons or spin–orbit coupling", "program": "our DFT code", "known_error": "In our tests HSE06 left no gap in two magnets that are measured to have one of about 1 eV or more."}, "notes": ["The calculation keeps the crystal's symmetry, so it could miss a gap that needs orbitals or charges to order, or atoms to pair.", "The remaining notes are on the crystal's structure and ground state.", "Nearly all the compounds of Po from which the hull is built are copies of like elements' compounds, so a missing competing phase is likelier than usual.", "Dy is calculated as trivalent, with its 4f electrons held in the core, so their moment and levels are left out. Its PAW file is pslibrary's, regenerated with an added f projector that was set by agreement with VASP.", "A partly filled 5f shell has several states in r²SCAN, and a calculation can end in one that is up to 0.1 eV per atom above the lowest, with another gap and another ranking of the magnetic orders. In our tests, r²SCAN's volumes for metals with moments on uranium, plutonium or americium ran from 6% too small to 15% too large.", "The ground state's moments on neptunium are the spins alone, without the orbital moments that spin–orbit coupling brings. The real moments on neptunium, and their order, may be quite different, and in many such metals they vanish.", "DFT can miss strong correlation in the 5f bands of neptunium, so the real states at the Fermi level may be quite different.", "The ground state's values with spin–orbit coupling are our DFT code's without it, plus the changes that VASP finds in r²SCAN, since our DFT code can't add it with our PAW files that hold 4f electrons in the core.", "r²SCAN+rVV10 can give a metal moments that are too large, or that the real one lacks, and can choose the wrong order."], "caution": "Some of these results are doubtful; see the notes after them.", "structure": {"cell": {"a": 4.317, "b": 6.332, "c": 14.655}, "sites": [["Dy", "2a", 0, 0, 0], ["Np", "2a", 0, 0, 0.2775], ["Po", "2b", 0, 0.5, 0.3456], ["Po", "2b", 0, 0.5, 0.9373], ["Po", "4d", 0, 0.2521, 0.6384]], "relaxed_in": "r²SCAN+rVV10", "starting_structure": "a guess, made by putting other elements into another crystal's structure, with its cell estimated from like compounds, by learned potentials and a fit to DFT's volumes"}, "values": {"band_gap_eV": 0.0}, "ground_state": {"method": "r²SCAN+rVV10", "program": "our DFT code", "energy_above_hull_meV_per_atom": 31, "band_gap_eV": 0.0, "band_gap_with_spin_orbit_eV": 0.0, "magnetic_order_without_4f_moments": "ferromagnetic", "kind_of_order_is_decided_in_this_method": false}, "notes_on_the_results": {"notes": ["Neither spin has a gap at the Fermi level in HSE06.", "HSE06's state is the lower of two that were found with the d or f orbitals filled differently, by 10 meV per atom.", "The remaining notes are on the crystal's structure and ground state.", "The magnetic order is undecided, since an order that lay near or below parallel spins in rougher runs has no final run on this structure.", "A distortion to a lower symmetry shifts atoms by up to 0.02 Å, which is averaged out in the structure that is given.", "Spin–orbit coupling takes the ground state's density of states at the Fermi level from 0.40 to 0.56 per eV per atom. So large a change may come from a sharp peak, and is then unreliable."]}, "run_times": {"this_property": ["Our DFT code, HSE06 single point with band energies, 2 runs (6 atoms, 80 k-points, bands at 8 k-points, spin-polarised): 8.5 to 10 min each on 16 vCPUs.", "Our DFT code, PBEsol+U single point, 4 runs (6 atoms, 15 k-points, spin-polarised): 12 to 67 s each on 4 vCPUs (Intel Xeon), summing to 2.6 min.", "Our DFT code, PBEsol+U search for the lowest filling of the orbitals (6 atoms, 15 k-points, spin-polarised, light settings): 43 s on 4 vCPUs (Intel Xeon).", "Together these used 5.2 vCPU-hours."]}}